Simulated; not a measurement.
{"formula": "Ge2Sb2Te5", "space_group": "P-3m1", "property": "point defect", "of": {"defect": "Te vacancy", "site": ["Te", "2d", "1/3", "2/3", 0.4126]}, "method": {"name": "r²SCAN+rVV10 supercell at one k-point, searched from several starting structures in PBEsol, corrected for its size, and set against HSE06's band edges", "program": "VASP 6.6.1, with our DFT code for the band edges and the permittivity, and pydefect 0.10.1 for the correction", "known_error": "Seven anion vacancies' levels were 0.6 eV from measured ones on average; formation energies were 0.5 eV off for Schottky and Frenkel pairs, nearly all in halides, and a like calculation of neutral oxygen vacancies was 0.8 eV off."}, "notes": ["The remaining notes are on the crystal's structure and ground state.", "A crystal with this formula and space group has been made, but this one began from another, predicted structure, and needn't have the same arrangement of atoms.", "Without spin–orbit coupling, a narrow gap in r²SCAN+rVV10 of a compound of Sb, Te, Hg or Tl can be too wide as well as too narrow.", "With spin–orbit coupling a gap in r²SCAN+rVV10 is usually too narrow, so it needn't be nearer the real one than the gap without."], "caution": "Some of these results are doubtful; see the notes after them.", "structure": {"cell": {"a": 4.246, "c": 17.214}, "sites": [["Ge", "2d", "1/3", "2/3", 0.0993], ["Sb", "2c", 0, 0, 0.3134], ["Te", "1a", 0, 0, 0], ["Te", "2d", "1/3", "2/3", 0.4126], ["Te", "2d", "1/3", "2/3", 0.8038]], "relaxed_in": "r²SCAN+rVV10", "starting_structure": "a calculated one from the Materials Project"}, "values": {"host_band_gap_eV": 0.53, "stable_charges": [2, 0], "further_charges_may_be_stable": true, "transition_levels": [{"charges": "+2/0", "above_valence_band_eV": 0.1, "below_conduction_band_eV": 0.43}], "formation_energy_with_fermi_level_at_valence_band_top_eV": {"+2": 0.92, "+1": 1.22, "0": 1.11}, "formation_energy_with_fermi_level_in_mid_gap_eV": 1.11, "growth_for_these_energies": {"favours_the_defect": "most", "chemical_potentials_from_elements_at_0_K_eV": {"Te": -0.14}, "in_equilibrium_with": ["the phases into which the crystal would decompose, in its place", "elemental Ge", "solid GeSb₆Te₁₀ (structure by analogy)"]}}, "ground_state": {"method": "r²SCAN+rVV10", "program": "our DFT code", "energy_above_hull_meV_per_atom": 17, "magnetic_order": "none"}, "notes_on_the_results": {"notes": ["Charges from +2 to 0 were calculated, in a supercell of 63 atoms whose images lie 11.2 Å apart. There, at one mean-value k-point, away from Γ, VASP relaxed nine defect structures with PBEsol, and then, with r²SCAN+rVV10, the best at each charge that the defect held. A relaxation stops, often at its first step in the second functional, once it is predicted to gain under 4 meV more in the first or 8 meV in the second, and that gain is counted. One that runs out of steps may have up to 50 meV left. The size correction (after Kumagai and Oba) uses a static permittivity taken as 56 to over 200 by axis. In our DFT code's perturbation theory with r²SCAN a polar vibration is imaginary, at 57i cm⁻¹, perhaps only for want of k-points, and that vibration is taken as real and very soft. That functional gives this crystal a direct gap of only 0.31 eV, so the permittivity is a rough one, from a coarse k-mesh that avoids the points of high symmetry. Of three sites it is on the one that is lowest at a charge of +2, by 0.26 and 0.34 eV in PBEsol. Its other charges were started only there, and on another site its levels may differ.", "Aligned by the mean electrostatic potential, HSE06's valence-band top lies 0.12 eV below r²SCAN+rVV10's, and its conduction-band bottom 0.12 eV above r²SCAN+rVV10's, whose gap is 0.30 eV with the supercell's settings. Spin–orbit coupling is left out, and may narrow that gap by up to a few tenths of an eV. Unless it is said below, a deep level stays put while those edges move, so its depth changes by that edge's shift.", "The level (+2/0) takes more than one electron at once (negative U), and there the charge +1 lies 0.21 eV higher.", "At a charge of +2, its 3 nearest Sb (at first 2.99 Å away) move about 0.1 Å outwards. At a charge of 0, its 3 nearest Sb (at first 2.99 Å away) move by up to 0.1 Å outwards and 0.4 Å inwards.", "These energies put the crystal 17 meV per atom above its competing phases of other formulas, which is within the functional's error, so it is taken as level with them, which narrows the chemical potentials' range or fixes them.", "At a charge of +1 the defect can capture a hole from the valence-band top, which frees 0.30 eV. Its luminescence isn't settled, since with the atoms held the charge of +2 didn't stay on the defect, so these numbers are only for information. The atoms then move, by 3.8 amu^½ Å in mass-weighted distance, and give 0.21 eV to phonons, so the emission peaks at 0.09 eV. By the forces that set off that motion, the phonons' mean energy is 10 meV, and so the Huang–Rhys factor is 20. That makes the band 0.11 eV wide at half its height in the cold, and 0.25 eV at 300 K. The two states' parabolas cross 0.01 eV up, which is the classical barrier to capture without light. Any error in HSE06's gap passes into these energies. This capture is at the level (+2/+1), 0.30 eV above the valence-band top and 0.23 eV below the conduction-band bottom. That isn't among the levels above, since the state at a charge of +1 misses being stable by 0.21 eV where it comes nearest. In that state, with one unpaired electron and 37% of the atoms' spin on two Sb and one Te, its 3 nearest Sb (at first 2.99 Å away) move by under 0.05 Å on average.", "No run was made at a negative charge, since the search stops where PBEsol shows no level of the defect's own for more electrons, so such a state isn't ruled out. That near the valence-band top, and at so high a charge, (+2/0) may not lie in the gap at all, given the error of the correction for the cell's size. Not every starting structure settled in the search for a distortion that traps an electron at a charge of +2, so a lower state at a charge of +1 may have been missed.", "The level (+2/0) lies inside r²SCAN's own valence band, and would leave the gap if it moved with that edge to HSE06's."]}, "run_times": {"this_property": ["Our DFT code, r²SCAN single point, 2 runs (9 atoms): 8 s (36 k-points) and 10 s (225 k-points) on 4 vCPUs (AMD EPYC).", "Our DFT code, r²SCAN single point with band energies (9 atoms, 144 k-points, bands at 95 k-points): 9 s on 16 vCPUs (AMD EPYC).", "Our DFT code, r²SCAN single point with band energies, 5 runs (9 atoms): from 9 s (144 k-points, bands at 15 k-points) to 13 s (144 k-points, bands at 60 k-points) on 4 vCPUs (AMD EPYC), summing to 49 s.", "Our DFT code, HSE06 single point with band energies (9 atoms, 98 k-points, bands at 6 k-points): 2.6 min on 16 vCPUs (AMD EPYC).", "Our DFT code, r²SCAN DFPT permittivity and Born charges with their ground state (9 atoms, 36 k-points): 7.2 min on 4 vCPUs (AMD EPYC).", "Our DFT code, r²SCAN DFPT Γ-point phonons with their ground state (9 atoms, 36 k-points): 3.6 min on 16 vCPUs (AMD EPYC).", "pydefect, finite-size charge corrections, 10 runs: 2 to 4 s each on 4 vCPUs (AMD EPYC), summing to 30 s.", "Its runs, timed or not, include those on the perfect crystal, and any on an element, but not those behind its hull of competing phases."]}}